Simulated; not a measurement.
{"formula": "BaCuSF", "space_group": "P4/nmm", "property": "relaxed structure and ground state", "method": {"name": "RPBE", "program": "dft", "in_general": "The crystal is relaxed with density functional theory in a plane-wave PAW code, using RPBE, a GGA functional, with spin. DFT starts from a learned potential's guess (PET-MAD or PET-OMat) where that lies near the starting structure, and from the starting structure too where the guess goes far. A few collinear magnetic orders are tried wherever a moment survives, and the relaxation keeps the starting symmetry unless such an order lowers it. All this is at 0 K, for perfectly ordered crystals, without zero-point energy, spin–orbit coupling, a Hubbard U or long-range dispersion forces."}, "structure": {"origin_choice": 2, "cell": {"a": 4.191, "c": 9.228}, "sites": [["Ba", "2c", 0.25, 0.25, 0.321], ["Cu", "2a", 0.75, 0.25, 0], ["S", "2c", 0.25, 0.25, 0.857], ["F", "2b", 0.75, 0.25, 0.5]], "relaxed_in": "RPBE", "starting_structure": "a calculated one from the Materials Project", "before_relaxation": {"space_group": "P4/nmm", "origin_choice": 2, "cell": {"a": 4.13, "c": 9.106}, "sites": [["Ba", "2c", 0.25, 0.25, 0.3199], ["Cu", "2a", 0.75, 0.25, 0], ["S", "2c", 0.25, 0.25, 0.8565], ["F", "2b", 0.75, 0.25, 0.5]]}}, "values": {"volume_Å3_per_atom": 20.26, "density_g_per_cm3": 5.16, "formation_energy_eV_per_atom": -1.965, "band_gap_eV": 1.66, "least_direct_gap_eV": 1.66, "magnetic_order": "none"}, "notes_on_the_results": {"notes": ["Relaxed BaCuSF: space group P4/nmm, 8 atoms in the primitive cell, 20.26 Å³ per atom, 5.16 g/cm³", "Neighbours: Ba has 4 F at 2.67 Å and 4 S at 3.39 Å [BaF₄S₄ square antiprism]. Cu has 4 S at 2.48 Å and 4 Cu at 2.96 Å [CuS₄ tetrahedron, angles 106 to 116°]. S has 4 Cu at 2.48 Å and 4 Ba at 3.39 Å. F has 4 Ba at 2.67 Å. The shortest Ba–Cu distance is 3.63 Å.", "Formation energy: −1.965 eV per atom, from bcc Ba (space group Im-3m), fcc Cu (space group Fm-3m), orthorhombic S₈ (space group Fddd) and F₂ molecules.", "Magnetism: no moments survive from a start with parallel spins.", "Band gap (RPBE): 1.66 eV, direct, at Γ."]}, "run_times": {"this_calculation": ["RPBE single point, 2 runs (8 atoms): 5 s (64 k-points, spin-polarised) and 6 s (256 k-points) on 4 vCPUs (AMD EPYC).", "RPBE relaxation (8 atoms, 64 k-points, 6 steps): 7 s on 4 vCPUs (AMD EPYC).", "RPBE single point with band energies, 2 runs (8 atoms, 64 k-points): 4 s (bands at 3 k-points) and 7 s (bands at 58 k-points) on 4 vCPUs (AMD EPYC).", "Together these used 1.9 vCPU-minutes."]}}